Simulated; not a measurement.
{"formula": "Ca3NiC4", "space_group": "C2/m", "property": "orbital make-up of the electronic states", "method": {"name": "r²SCAN, with Löwdin's projections of the states", "program": "our DFT code", "known_error": "In our tests on 61 crystals, our DFT code and VASP agreed within 0.05 eV on a centre and 1 point on a share nine times in ten, but another choice of orbitals often changes a share by 10 to 60% of itself, and typically moves a centre by 0.1 eV, or by 0.3 for an early metal's d and 0.7 for a metal's p."}, "notes": ["Our DFT code projects the states on free atoms' orbitals, made orthogonal by Löwdin's method, and our own script averages over energy, so counts and shares are approximate.", "A shell's centre is the mean energy of the middle 80% of its filled states, over all its element's atoms, and its marks are the means around their 10% and 90% points. Its count includes its share of the bonds, so a formally empty shell has one too.", "Energies are from the Fermi level, and states are counted down to −12 eV, or −17 for C 2p. A shell may have gaps between its marks, so its centre is a mean and needn't be a level. Weight in a distant band can pull a mark far out, and the centre too.", "Densities of states are of both spins, and are converged to about 5%, except beside narrow peaks and in dips. Those at the Fermi level are averaged over about 0.1 eV, so beside a steep edge they take in its tail.", "The rest of the states lies in shells that aren't named, such as most elements' outer s, or in no orbital, as between the atoms. Most metals' empty p shells aren't projected on, so their neighbours' counts and shares take in part of that weight.", "The empty d shell of Ca is projected on for the shares, and not for the counts.", "The d shell of Ca is wide enough to take in part of the neighbours' states, so its weight at the Fermi level can be too high."], "caution": "The crystal's structure or ground state is in some doubt; see the notes after the results.", "structure": {"cell": {"a": 16.545, "b": 3.673, "c": 4.072, "beta": 96.41}, "sites": [["Ca", "2a", 0, 0, 0], ["Ca", "4i", 0.1777, 0, 0.7231], ["Ni", "2d", 0, 0.5, 0.5], ["C", "4i", 0.3303, 0, 0.7576], ["C", "4i", 0.4028, 0, 0.662]], "relaxed_in": "r²SCAN", "starting_structure": "a calculated one from the Open Quantum Materials Database"}, "values": {"filled_shells": {"Ni 3d": {"electrons_per_atom": 8.9, "centre_eV": -2.5, "lower_mark_eV": -4.6, "upper_mark_eV": -2.0}, "C 2p": {"electrons_per_atom": 3.5, "centre_eV": -5.01, "lower_mark_eV": -9.9, "upper_mark_eV": -2.1}}, "states_at_the_fermi_level_per_eV_per_atom": 0.38, "mean_states_per_eV_per_atom_in_ranges_from_the_fermi_level": {"−1.5 to 0 eV": 0.17, "−0.3 to 0 eV": 0.33, "0 to 0.3 eV": 0.31, "0 to 1.5 eV": 0.31}, "shares_at_the_fermi_level_percent": {"Ca 3d": 44, "C 2p": 38, "Ni 3d": 5, "the rest": 13}, "states_at_the_fermi_level_per_eV_per_atom_of_its_element": {"Ca 3d": 0.45, "Ni 3d": 0.14, "C 2p": 0.29}}, "ground_state": {"method": "r²SCAN", "program": "our DFT code", "energy_above_hull_meV_per_atom": 64, "magnetic_order": "none"}, "notes_on_the_results": {"notes": ["Within 1.5 eV of the Fermi level the density of states, per eV and atom and averaged over about 0.1 eV, is highest (0.48) at the upper end of that range. Within 1.5 eV of the Fermi level it is lowest (0.019) at the lower end of that range.", "The remaining notes are on the crystal's structure and ground state.", "Started from a learned potential's guess instead, DFT relaxes the crystal into another form, with space group C2/m and 15.43 Å³ per atom, which is 4 meV per atom lower."]}, "run_times": {"this_property": ["Our DFT code, r²SCAN single point with density of states, 2 runs (8 atoms, 900 k-points, 5,184-point k-mesh for the density of states): 44 to 50 s each on 16 vCPUs (AMD EPYC).", "Of these, the runs added for the analysis of the shells (methods run: r²SCAN) used 12 vCPU-minutes.", "Of these, the runs added for the analysis of the Fermi level (methods run: r²SCAN) used 13 vCPU-minutes.", "A calculation may also rest on runs that weren't added for it."]}}